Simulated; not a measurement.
{"material": "amorphous Ge₂₃As₉Se₆₈", "nominal_atomic_percent": {"As": 9.0, "Ge": 23.0, "Se": 68.0}, "how_its_cells_were_made": "A learned potential (a NEP) cooled 6 melts of about 100 atoms (starting temperature 1200 K) at 0.7 K/ps, under 0.3 GPa, and another, PET-MAD, annealed them. VASP, in r²SCAN+rVV10 without spin, then relaxed each glass's atoms and volume at 0 K. The melts were cooled under a load, which was chosen to bring six trial glasses near their measured densities. So fast a quench leaves more disorder than a real glass has, and the composition may really crystallise or unmix.", "cell": "Number 1 of 6. One cell's values scatter about the glass's.", "atoms_in_the_cell": {"As": 8, "Ge": 23, "Se": 67}, "structure": {"method": "A learned potential's quench, last relaxed in r²SCAN+rVV10 by our DFT code.", "cubic_cell_side_angstrom": 14.5, "positions_angstrom": {"As": [[12.04, 8.33, 7.49], [6.89, 12.4, 2.07], [4.7, 2.52, 3.92], [11.75, 1.06, 1.99], [2.95, 4.48, 10.82], [11.63, 12.53, 0.08], [0.84, 3.61, 13.79], [14.15, 10.07, 0.48]], "Ge": [[12.28, 6.5, 10.16], [4.76, 9.58, 8.08], [2.75, 12.02, 8.24], [12.07, 9.76, 3.8], [1.33, 6.98, 12.14], [2.39, 10.68, 13.11], [1.18, 1.15, 5.12], [6.68, 3.71, 10.84], [9.75, 2.61, 4.04], [0.63, 8.37, 5.02], [0.75, 14.39, 8.66], [7.85, 0.92, 11.01], [0.88, 2.41, 2.29], [14.12, 13.35, 12.03], [11.57, 7.87, 0.72], [6.66, 6.51, 0.44], [10.33, 12.97, 11.46], [5.58, 9.75, 0.3], [9.97, 6.49, 12.97], [9.34, 10.38, 6.18], [7.78, 11.39, 9.39], [7.3, 5.2, 3.15], [2.62, 6.81, 6.72]], "Se": [[4.55, 7.57, 0.3], [4.35, 11.39, 6.57], [11.93, 8.78, 9.91], [5.8, 0.05, 1.53], [5.58, 4.63, 4.73], [8.21, 2.78, 12.43], [3.19, 14.39, 5.17], [12.4, 5.95, 7.84], [2.5, 2.38, 0.57], [9.04, 10.97, 11.32], [9.97, 13.96, 13.58], [1.96, 10.51, 0.93], [4.49, 1.57, 6.14], [3.07, 6.89, 10.56], [13.93, 7.78, 1.07], [7.54, 7.46, 2.43], [13.88, 5.71, 11.72], [9.83, 0.16, 9.89], [3.1, 14.27, 8.96], [6.66, 4.21, 1.09], [12.45, 11.87, 11.21], [3.12, 10.18, 9.68], [7.51, 10.37, 4.65], [8.61, 1.68, 5.99], [9.67, 8.14, 6.87], [0.24, 0.24, 3.1], [7.51, 4.72, 7.47], [13.7, 13.83, 14.3], [13.74, 3.67, 1.16], [7.4, 5.62, 9.59], [11.05, 8.62, 13.04], [4.69, 10.59, 12.71], [1.91, 12.71, 11.96], [3.78, 3.84, 8.65], [4.86, 11.06, 2.16], [1.92, 4.66, 7.53], [9.47, 4.95, 4.07], [7.82, 9.86, 0.07], [9.48, 3.31, 7.39], [11.47, 11.24, 5.49], [10.45, 9.47, 2.14], [10.65, 5.69, 0.61], [14.42, 1.47, 7.11], [6.72, 1.35, 3.26], [2.28, 6.85, 4.34], [2.06, 5.7, 14.05], [0.64, 9.26, 12.21], [7.61, 6.64, 12.74], [0.4, 12.17, 7.88], [13.85, 11.18, 2.88], [9.47, 1.83, 1.81], [12.01, 1.92, 4.22], [11.22, 13.15, 2.34], [6.59, 13.65, 11.98], [1.02, 8.47, 7.35], [6.93, 9.24, 8.97], [1.49, 3.38, 4.37], [7.17, 12.74, 4.48], [1.13, 10.58, 4.3], [6.51, 1.88, 9.32], [4.78, 3.93, 12.24], [12.93, 7.66, 4.5], [4.85, 7.36, 7.21], [10.58, 5.14, 11.11], [14.16, 0.77, 10.6], [6.0, 12.93, 9.84], [9.1, 12.25, 7.62]]}}, "density": {"method": "The volume that VASP's r²SCAN+rVV10 gave after the learned potential's quench.", "known_error": "It was about 4% under the measured density in 32 chalcogenide glasses and films.", "g_per_cm3": 4.12}, "thermal_conductivity": {"method": "Calculated by the harmonic theory of Allen and Feldman, in r²SCAN+rVV10 without spin, by our plane-wave PAW DFT code. That relaxed the cell's atoms again at its volume, to 0.003 eV/Å, and found its force constants by perturbation theory, at 300 eV and Γ. They were interpolated to 4×4×4 wavevectors, with the long-ranged forces of the Born charges. A mode's diffusivity sums its couplings to the others by the heat flux, and we gave that sum's delta function a Gaussian's standard deviation of 0.41 meV, which is four spacings of the lower half of the modes. The modes have Bose–Einstein statistics, and the structure is frozen at every temperature. Anharmonicity, the long free paths of sound waves, any electrons' heat and a film's interfaces are left out.", "known_error": "It usually reads low, and it failed its check on changes. For about 35 chalcogenide glasses and films at room temperature, it gave a median of about 0.75 of the measured value, and 0.6 to 1.15 for eight in ten. Most bulk selenides read about 0.7, as did Ge₂Sb₂Te₅, the best-measured film, while one laboratory's films and two Te-rich glasses mostly read high. It followed the changes among bulk Ge–Ga–Se glasses, but among like tellurides it did worse than assuming none. Other temperatures are unchecked, and many such glasses soften or crystallise below 600 K.", "at_300_k_w_per_m_k": 0.157, "along_x_y_and_z_at_300_k_w_per_m_k": [0.166, 0.133, 0.171], "by_temperature_w_per_m_k": {"100 K": 0.137, "150 K": 0.148, "200 K": 0.153, "250 K": 0.155, "300 K": 0.157, "400 K": 0.158, "500 K": 0.159, "600 K": 0.16}}, "dielectric_response": {"method": "Perturbation theory in r²SCAN+rVV10 by our DFT code, on one shifted k-point, with the ions' part from the harmonic modes at Γ. One soft mode can dominate that part in a cell.", "known_error": "These weren't checked against measurements, and defect levels in a quenched cell's gap can inflate them. In 99 chalcogenide cells the electronic constant was a median 6% above that of a method in VASP, and the static one 9%.", "electronic_dielectric_constant": 6.37, "static_dielectric_constant": 9.15, "mean_born_charges_e": {"As": 1.87, "Ge": 2.49, "Se": -1.08}}, "run_times": ["r²SCAN+rVV10 relaxation, perturbation theory with a field and Allen–Feldman sums in our DFT code (98 atoms): 1,090 s on 16 vCPUs (AMD EPYC)."]}